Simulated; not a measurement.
{"step": "Si2H6* → 2 SiH3*", "face": "C49-TiSi₂(021)", "about": "Part of a network of reactions for the thermal atomic layer deposition of TiSi2 on itself. The slab was cut from the crystal at rev-vdW-DF2's lattice (a = 3.537, b = 13.585, c = 3.572 Å), and is 8.6 Å thick, with its lowest 56% of atoms held and Si outermost. In rev-vdW-DF2 it had the lowest surface energy, by only 0.1%, of 34 endings of 9 low-index faces that aren't polar, each in its smallest cell, at chemical potentials midway between those of the film's equilibria with its two neighbouring solids. In rev-vdW-DF2's tests of this slab with Cl, CO and an adatom, a finer k-mesh than the energies' moved an energy of adsorption by up to 0.010 eV (0.7%), a wider cell (where the site was the same) by 0.01 eV (0.8%), and more held layers by 0.04 eV (3.3%), where the percentages are of those energies' mean size. By rev-vdW-DF2's static energies this ending would take up more Si even at the film's Si-poor limit, so a lone fragment here binds to a face that would probably be partly covered. The solid TiSi2 of a cycle's reactions is the usual form, against which this one's static energy is -0.015 eV an atom in rev-vdW-DF2. The film is taken to be this form of the crystal, though it may grow in another, or be amorphous.", "method": "Plane-wave PAW DFT in our DFT code. rev-vdW-DF2 made the structures and vibrations, from starts that learned potentials proposed, and r²SCAN+rVV10, optB88-vdW and RPBE are single points on those structures. optB88-vdW is close kin to rev-vdW-DF2, so their agreement shows little, and RPBE has no dispersion, so it binds large fragments too weakly. A star marks what is adsorbed. Each fragment is alone in its cell on a clean face, where a film that grows is crowded and rough. Energies are electronic, with no zero-point energy unless they say so. The slab is Ti30Si60, with its lowest 50 atoms held, in a cell of 1.36 nm² by 27.5 Å, with a dipole correction. Its k-mesh is 2×2 shifted for structures and 3×3 for energies, which are extrapolated from a Gaussian smearing of 0.2 eV. Each energy had a search for lower electronic states. rev-vdW-DF2's also tested for a magnet, and the other methods have spin only where it found one. Wavenumbers are with the slab held still, so by the reduced mass the stretch of a bond to one of its atoms is too low, by up to about half where that atom is much the lighter. Reactants and products are each at their lowest found, and apart, from runs that aren't among those timed here. For a metal complex that any cycle doses, a whole silane, H2, O2, O3 and N2O, that is only among the forms in which it lands from the gas. Free molecules and solids were relaxed in rev-vdW-DF2 too, in cells and meshes of their own, and each method has one cutoff for them and the slab. Atoms count as bonded within 1.22 times the sum of their covalent radii plus 0.1 Å, and hollows of different stacking aren't told apart.", "search": "The learned potential PET-MAD began 36 scans and 80 guesses with the bonds half made, and refined the lowest. Another learned potential climbed from 32 copies of the lowest tops. DFT tried 3 of the lowest paths, and a lower one may exist. Moves between sites and conformers are taken to be faster than the step. One calculator jumped between all these structures, which is the likely cause of any warning on its trajectory's energy.", "known_errors": ["Against 15 barriers of small molecules on Ru, Rh, Ir and NiAl, derived from measurements (three are those of functionals that match molecular beams, one of them RPBE), the mean absolute error was 0.41 eV (46% of the mean size) in rev-vdW-DF2, 0.50 (55%) in r²SCAN+rVV10, 0.35 (39%) in optB88-vdW and 0.16 (18%) in RPBE. On average rev-vdW-DF2 put the 7 from the gas 0.56 eV (77%) too low, the 5 splittings on the surface 0.29 eV (31%) too low and the 3 recombinations 0.28 eV (22%) too high. In rev-vdW-DF2, 29 differences between them of over 0.2 eV (0.87 on average) were 58% off, and 86% had the right sign. So rev-vdW-DF2 missed our pass mark (0.2 eV and 25%, with differences under 50% off and 85% right in sign). RPBE met it. Trends between faces are barely tested. No measured case had a halogen, a precursor or a large ligand, or was on Mo or a silicide.", "A random 162 steps were searched again on PET-MAD alone, about three times as hard and from another seed. In rev-vdW-DF2 its top was over 0.1 eV lower (about 14% of a typical barrier) in 24, and that much higher in 11. Only 10 of the lower ones were converged saddles that lead to the products, and those were at most 0.5 eV lower.", "As a test of the program alone, VASP made r²SCAN+rVV10 single points on the same structures for 1099 steps of smaller fragments without spin. Its barriers differed from our DFT code's by a mean 0.004 eV (0.6% of their mean size), and by at most 0.03."], "outcome": "On the lowest proposed path DFT couldn't converge this step's saddle, so the barrier is only an estimate, which may be too high or too low. The top is no stationary point: DFT relaxed it with its reacting coordinates held where PET-MAD's path was highest, and with springs on any other bond within the adsorbate that was about to part. Its distances from the slab were held too, as a first relaxation slid away from that point or was otherwise unsound. ", "reaction_energy_eV": {"rev-vdW-DF2": -1.65, "r²SCAN+rVV10": -1.87, "optB88-vdW": -1.55, "RPBE": -1.39, "range": "0.48 eV, 30% of their mean size (0.32 eV without RPBE)", "signs": "agree"}, "in_rev-vdW-DF2": {"apart": {"Si2H6*": "Si to 1 Ti; H to 1 Ti", "SiH3*": "Si to 1 Si and 1 Ti; H to 1 Ti"}, "at_the_top": {"bonds_to_the_slab_Å": {"H7–Ti(s)": [1.99]}, "own_bonds_Å": {"Si1–H2": 1.5, "Si1–H3": 1.49, "Si1–H4": 1.5, "Si1–Si5": 2.46, "Si5–H6": 1.5, "Si5–H7": 1.54, "Si5–H8": 1.49}, "bader_charge_e": -0.05, "bader_charges_e": {"Si1": 1.99, "H2": -0.64, "H3": -0.65, "H4": -0.64, "Si5": 1.83, "H6": -0.63, "H7": -0.68, "H8": -0.64}, "work_function_eV": {"clean": 4.95, "with_it": 4.66}, "d_band_centre_of_the_bonded_atoms_when_clean_eV": 1.01, "largest_move_of_a_slab_atom_Å": 0.15, "wavenumbers_cm-1": "33 59 80 102 146 160 266 332 373 475 509 561 723 819 877 883 904 954 1924 2084 2118 2136 2154 2168", "structure_Å": "Si1 0.00 0.00 2.95; H2 -0.04 0.02 4.44; H3 -0.18 1.39 2.43; H4 1.31 -0.55 2.49; Si5 -1.79 -1.55 2.28; H6 -1.71 -2.72 3.23; H7 -1.61 -2.35 0.98; H8 -3.17 -1.00 2.34; Ti(s) -1.35 -1.98 -0.96"}}, "notes": ["Si2H6* is taken as it lands from the gas, with no full bond from its Si to the slab. A form with one may be much lower, and may be the one in which it lands on another face.", "Past the top further bonds part, to give 2 SiH2* + 2 H*, so the path doesn't end at the equation's products, and any backward rate follows only from detailed balance.", "In RPBE the reactant lies above the free molecule at this structure, so that method's rates here mean little."], "run_times": ["a search for a fragment's poses with the learned potential PET-MAD (98 atoms): 341 s on 16 vCPUs (AMD EPYC).", "a search for a step's saddles with the learned potential PET-MAD (98 atoms): 3,937 s on 16 vCPUs (AMD EPYC).", "rev-vdW-DF2 search for a saddle and its ends in our DFT code, with the learned potential PET-MAD choosing the steps (98 atoms): 5,369 s on 16 vCPUs (AMD EPYC).", "rev-vdW-DF2 relaxation of a slab in our DFT code (90 atoms): 52 s on 16 vCPUs (Intel Xeon).", "rev-vdW-DF2 single point on a slab in our DFT code, with a search for lower electronic states, 3 runs (90 to 98 atoms): 22 to 345 s each on 16 vCPUs (AMD EPYC).", "r²SCAN+rVV10 single point on a slab in our DFT code, with a search for lower electronic states, 2 runs (90 to 98 atoms): 124 to 322 s each on 16 vCPUs (AMD EPYC, Intel Xeon).", "optB88-vdW single point on a slab in our DFT code, with a search for lower electronic states, 2 runs (90 to 98 atoms): 65 to 68 s each on 16 vCPUs (Intel Xeon).", "RPBE single point on a slab in our DFT code, with a search for lower electronic states, 2 runs (90 to 98 atoms): 38 to 81 s each on 16 vCPUs (AMD EPYC, Intel Xeon).", "searches for saddles and their ends with a learned potential, and not DFT (98 atoms): 26 s on one shared H100.", "rev-vdW-DF2 relaxation of a held top in our DFT code, with the learned potential PET-MAD choosing the steps (98 atoms): 99 s on 16 vCPUs (AMD EPYC).", "rev-vdW-DF2 force constants of an adsorbate by finite differences in our DFT code, 2 runs (98 atoms): 363 to 655 s each on 16 vCPUs (AMD EPYC, Intel Xeon)."]}